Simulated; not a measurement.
{"formula": "CaAu2F12", "space_group": "P-4m2", "property": "Mössbauer parameters", "of": {"nucleus": "197Au"}, "method": {"name": "r²SCAN+rVV10", "program": "dft", "known_error": "Those of linear gold(I) were 11 to 38% too small, and those of square-planar gold(III) up to 1.9 mm/s off, most of all where the measured one is near zero."}, "notes": ["Spin–orbit coupling is left out, which can move the gradients at and beside Au. In our tests it moved some heavy elements' by next to nothing, and Bi's in Bi₂Se₃ by over half.", "The remaining notes are on the crystal's structure and ground state.", "A crystal with this formula and space group has been made, but this one began from another, predicted structure, and needn't have the same arrangement of atoms.", "A real form can lie above another if it is made at high pressure or temperature. DFT can also misrank two forms, as r²SCAN puts rutile above anatase, and hcp Co above bcc.", "In our tests on compounds of Rh, Ir, Pd, Pt or Au with oxygen or a halogen, the gap in r²SCAN+rVV10 was typically 30 to 50% narrower than HSE06's, which may itself be too wide."], "caution": "The crystal's structure or ground state is in some doubt; see the notes after the results.", "structure": {"cell": {"a": 6.014, "c": 6.465}, "sites": [["Ca", "1a", 0, 0, 0], ["Au", "2g", 0, 0.5, 0.2391], ["F", "2g", 0, 0.5, -0.0564], ["F", "2g", 0, 0.5, 0.5316], ["F", "8l", 0.2579, 0.2066, 0.7718]], "relaxed_in": "r²SCAN+rVV10", "starting_structure": "a calculated one from the Open Quantum Materials Database"}, "values": {"sites": {"Au": {"isomer_shift_mm_per_s": null, "quadrupole_splitting_mm_per_s": -1.39, "Vzz_1e21_V_per_m2": -13.1, "asymmetry": 0.06, "Vzz_axis": "along c (towards a neighbouring F)"}}}, "ground_state": {"method": "r²SCAN+rVV10", "program": "dft", "energy_above_hull_meV_per_atom": 34, "magnetic_order": "none"}, "notes_on_the_results": {"notes": ["The parameters are for atoms at rest. Velocities are for the γ ray of 77.3 keV. The splitting has the sign of eQVzz, for the ground level's tabulated quadrupole moment Q of +547 mb (Stone, IAEA, INDC(NDS)-0833, 2021).", "At Au the isomer shift comes out as +0.76 mm/s.", "By Löwdin's projections in the DFT code, Au's d orbitals hold 8.25 electrons, and dxy + dx²−y² − (dxz + dyz)/2 − dz² is −0.03, with z along the axis of Vzz. These counts move charge from anions to cations, so they compare only between sites with like neighbours, and to about 0.03 electron. A positive imbalance makes Vzz more positive, but uneven p orbitals, which aren't counted, often outweigh it.", "The isomer shift is against a source in Pt, from the density at the nucleus by a straight line that is fitted to the measured shifts of 12 sites. It misses those by nearly a fifth of their range, so the shift isn't given as a value.", "The remaining notes are on the crystal's structure and ground state.", "The crystal's relaxation moved far from the starting structure.", "The crystal lies 34 meV per atom above another structure of this formula, one built by analogy in space group C2."]}, "run_times": {"this_property": ["r²SCAN+rVV10 single point with electric field gradients (15 atoms, 144 k-points): 25 s on 4 vCPUs (Intel Xeon).", "r²SCAN+rVV10 single point (15 atoms, 144 k-points): 22 s on 4 vCPUs (AMD EPYC).", "Together these used 3.1 vCPU-minutes."]}}